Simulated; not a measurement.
{"formula": "CaCuP2O7", "space_group": "P2_1/c", "property": "Bader charges", "method": {"name": "r²SCAN, with Bader's analysis of the density", "program": "our DFT code", "known_error": "In our tests on over 100 crystals, our DFT code's and VASP's mean charges of an element differed by 0.01 e in the median, and by about 0.3 e at most, in perchlorates, where our DFT code's match a calculation with all the electrons."}, "notes": ["Sites are numbered by element in the order of the structure's list, and are given only where an element's atoms differ by 0.05 e or more.", "A Bader charge is not an oxidation state: in a salt it's usually smaller, and in an alloy it also counts how the atoms share the space.", "Our own script averages the atoms' charges, and gives any maximum of the density on a bond between two like atoms of a non-metal or metalloid to those atoms.", "The remaining notes are on the crystal's structure and ground state.", "r²SCAN can choose the wrong magnetic order, or give one to a crystal that really has none."], "caution": "The crystal's structure or ground state is in some doubt; see the notes after the results.", "values": {"mean_charges_e": {"Ca": 1.7, "Cu": 1.29, "P": 3.88, "O": -1.53}, "charges_of_unlike_sites_e": {"O1": -1.55, "O2": -1.57, "O3": -1.51, "O4": -1.6, "O5": -1.51, "O6": -1.5, "O7": -1.5}, "mean_basin_volumes_Å3": {"Ca": 12.3, "Cu": 9.9, "P": 2.7, "O": 14.5}}, "structure": {"cell": {"a": 5.233, "b": 8.035, "c": 13.256, "beta": 111.72}, "sites": [["Ca", "4e", 0.0126, 0.1786, 0.2242], ["Cu", "4e", 0.3163, 0.64, 0.6109], ["P", "4e", 0.3265, 0.2011, 0.0148], ["P", "4e", 0.4108, 0.0277, 0.6643], ["O", "4e", 0.1158, 0.1851, 0.9018], ["O", "4e", 0.1782, 0.0434, 0.7054], ["O", "4e", 0.2517, 0.1021, 0.0995], ["O", "4e", 0.3108, 0.1059, 0.5455], ["O", "4e", 0.3303, 0.6229, 0.7657], ["O", "4e", 0.3738, 0.6653, 0.4716], ["O", "4e", 0.498, 0.6496, 0.1547]], "relaxed_in": "r²SCAN", "starting_structure": "a measured one from the Crystallography Open Database"}, "ground_state": {"method": "r²SCAN", "program": "our DFT code", "energy_above_hull_meV_per_atom": 0, "magnetic_order": "antiferromagnetic"}, "notes_on_the_results": {"notes": ["The remaining notes are on the crystal's structure and ground state.", "Learned potentials relaxed some other structures of this formula and put them higher, and DFT didn't calculate them, so one may still be lower.", "Without a U, the gap in r²SCAN of a compound with moments on an open d shell can be several times too narrow."]}, "run_times": {"this_property": ["Our DFT code, r²SCAN single point with Bader charges (44 atoms, 72 k-points, spin-polarised): 2.1 min on 16 vCPUs (AMD EPYC)."]}}